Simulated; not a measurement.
{"formula": "AgSnF5", "space_group": "C2/c", "property": "dielectric response", "method": {"name": "r²SCAN perturbation theory, at 0 K", "program": "dft", "known_error": "In our tests against measurements, in r²SCAN, electronic permittivities under 5, in transition metals' compounds, were typically 10% off (4 crystals), and static ones under 20 were 4% off (85, mostly measured at room temperature)."}, "notes": ["The indices and the reflectance, at normal incidence, hold well below the gap and above the vibrations, and the polarisability is by Clausius and Mossotti's relation. A single permittivity is a mean over directions, and the single index and the reflectance follow from the mean electronic permittivity. The principal indices are listed lowest first, and the birefringence is their spread.", "Tensors have x along a and y in the plane of a and b, and a Born tensor is that of the atom at its site's listed position, with a row for each direction of the field. An element's sites are numbered in the structure's order.", "The listed frequencies are harmonic, at Γ and transverse, with each degenerate set given once, and a negative one is imaginary. Stability away from Γ wasn't calculated.", "The values leave out spin–orbit coupling.", "The remaining notes are on the crystal's structure and ground state.", "r²SCAN puts Cu's and Ag's filled d levels too high, so such a compound's gap is typically 1 to 2 eV too narrow, and can close."], "caution": "Some of these results are doubtful; see the notes after them.", "values": {"static_permittivity": 6.12, "electronic_permittivity": 2.35, "ionic_permittivity": 3.77, "refractive_index": 1.53, "principal_refractive_indices": [1.512, 1.519, 1.569], "birefringence": 0.057, "reflectance_below_the_gap": 0.044, "electronic_polarisability_Å3_per_formula_unit": 8.56, "static_permittivity_tensor": [[5.18, 0, -1.3], [0, 6.41, 0], [-1.3, 0, 6.77]], "electronic_permittivity_tensor": [[2.41, 0, 0.08], [0, 2.31, 0], [0.08, 0, 2.33]], "born_charges_e": [{"site": "Ag", "mean": 1.34, "tensor": [[1.38, 0, 0.03], [0, 1.2, 0], [0.03, 0, 1.43]]}, {"site": "Sn", "mean": 3.83, "tensor": [[3.65, 0.18, -0.19], [-0.06, 3.82, -0.13], [-0.2, -0.05, 4.03]]}, {"site": "F1", "mean": -1.22, "tensor": [[-0.88, 0, 0.61], [0, -0.79, 0], [0.61, 0, -2.01]]}, {"site": "F2", "mean": -1.02, "tensor": [[-0.73, -0.1, 0.12], [-0.08, -1.42, 0.01], [0.11, 0.03, -0.92]]}, {"site": "F3", "mean": -0.95, "tensor": [[-1.34, -0.11, -0.34], [-0.05, -0.69, -0.02], [-0.34, -0.06, -0.81]]}], "infrared_active_frequencies_cm-1": [60, 73, 76, 91, 124, 125, 135, 147, 158, 188, 198, 213, 213, 228, 231, 303, 525, 559, 563, 605, 606], "permittivity_that_each_adds": [0.38, 0.02, 0.98, 0.0, 0.0, 0.29, 0.22, 0.01, 0.13, 0.84, 0.0, 0.01, 0.15, 0.22, 0.1, 0.01, 0.15, 0.01, 0.13, 0.12, 0.01], "other_optical_frequencies_cm-1": [-22, 36, 37, 68, 89, 99, 124, 144, 171, 224, 235, 237, 247, 475, 488, 503, 580, 607], "highest_polar_longitudinal_frequency_cm-1": 652}, "structure": {"cell": {"a": 9.196, "b": 6.722, "c": 8.168, "beta": 113.82}, "sites": [["Ag", "4e", 0, 0.5148, 0.25], ["Sn", "4a", 0, 0, 0], ["F", "4e", 0, 0.9694, 0.25], ["F", "8f", 0.0455, 0.2842, 0.503], ["F", "8f", 0.2248, 0.0607, 0.1089]], "relaxed_in": "r²SCAN", "starting_structure": "a calculated one from the Open Quantum Materials Database"}, "ground_state": {"method": "r²SCAN", "program": "dft", "energy_above_hull_meV_per_atom": 2, "magnetic_order": "none"}, "notes_on_the_results": {"notes": ["Of the 3.77 that the ions add to the mean permittivity, 0.98 comes from the vibration at 76 cm⁻¹ (kinetic energy 61% Ag, 25% F and 14% Sn), 0.84 from that at 188 cm⁻¹ (81% F and 14% Sn) and 0.38 from that at 60 cm⁻¹ (50% Ag, 29% F and 20% Sn).", "The lowest optical vibration's kinetic energy is 98% F, and the highest one's 100% F.", "The lowest frequency is too near zero to tell whether the crystal would distort, since for such a vibration a real one under 29 cm⁻¹ can't be told from an imaginary one.", "By site, the lowest vibration's kinetic energy is 55% F3, 29% F1 and 13% F2.", "The structure's symmetry forbids piezoelectricity.", "The remaining notes are on the crystal's structure and ground state.", "The crystal's relaxation moved far from the starting structure."]}, "run_times": {"this_property": ["r²SCAN DFPT Γ-point phonons, permittivity and Born charges with their ground state (14 atoms, 75 k-points, further k-points of its own for the field's response): 92 s on 16 vCPUs (Intel Xeon)."]}}